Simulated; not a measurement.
{"formula": "LaMgCoGa2", "space_group": "P4/mmm", "property": "plasma frequency and Fermi velocity", "method": {"name": "r²SCAN", "program": "The DFT code and BoltzTraP2 26.3.1", "known_error": "In our tests on 28 metals, its plasma frequencies missed the measured ones by 13% in the median and were mostly too high, most of all in the magnets Fe and FeSn, at 1.7 and 2.6 times the measured."}, "notes": ["BoltzTraP2 interpolated the bands from 256 irreducible k-points. The sums over the Fermi surface are at 300 K, without spin–orbit coupling. The plasma frequency is Drude's, unscreened. All electrons are taken to have one mean free path λ, which isn't calculated. Correlations that make electrons heavier are left out.", "These are the figures of the magnetic order that is given, and can change much with that order.", "The remaining notes are on the crystal's structure and ground state.", "r²SCAN puts the magnetic metals Cr, Fe and Co too low in energy beside many of their compounds, so one that has been made can seem unstable, most of all where that element is among its competing phases."], "caution": "The crystal's structure or ground state is in some doubt; see the notes after the results.", "structure": {"cell": {"a": 4.605, "c": 4.724}, "sites": [["La", "1a", 0, 0, 0], ["Mg", "1c", 0.5, 0.5, 0], ["Co", "1d", 0.5, 0.5, 0.5], ["Ga", "2e", 0, 0.5, 0.5]], "relaxed_in": "r²SCAN", "starting_structure": "a calculated one from the Alexandria database"}, "values": {"plasma_frequency_eV": 1.66, "rms_fermi_velocity_1e5_m_per_s": 3.56, "resistivity_times_mean_free_path_1e-16_ohm_m2": 70.5, "lowest_plasma_frequency_eV": 1.5, "highest_plasma_frequency_eV": 1.74, "resistivity_times_mean_free_path_along_best_axis_1e-16_ohm_m2": 59.2, "resistivity_times_mean_free_path_along_worst_axis_1e-16_ohm_m2": 114}, "ground_state": {"method": "r²SCAN", "program": "dft", "energy_above_hull_meV_per_atom": 147, "magnetic_order": "antiferromagnetic"}, "notes_on_the_results": {"notes": ["The plasma frequency is 1.74 eV in the ab plane and 1.50 along c, with a root mean square of 1.66. On their own k-mesh, these sums have 0.17 states per eV and atom at the Fermi level.", "The resistivity times λ is 59.2 × 10⁻¹⁶ Ω m² in the ab plane and 114 along c, with a harmonic mean of 70.5.", "The remaining notes are on the crystal's structure and ground state.", "Only some starts reach its moments, and DFT often gives such a metal moments that the real one lacks, so this one's may not be real."]}, "run_times": {"this_property": ["r²SCAN single point with band energies, 5 runs (10 atoms, 432 k-points, spin-polarised): from 17 s (bands at 50 k-points) to 34 s (bands at 320 k-points) on 16 vCPUs (AMD EPYC), summing to 1.9 min.", "BoltzTraP2, band interpolation and Boltzmann transport, 3 runs (10 atoms, 8 bands): from 4 s (108 irreducible k-points) to 5 s (50 irreducible k-points) on 4 vCPUs (AMD EPYC), summing to 13 s.", "Together these used 31 vCPU-minutes."]}}